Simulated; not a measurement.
{"formula": "HfZn2", "space_group": "Fd-3m", "property": "sound speeds, the Debye temperature, and rough estimates of the thermal conductivity", "method": {"name": "Christoffel's equation for sound, starting from the crystal as relaxed in vdW-DF2", "program": "VASP 6.6.1", "run_in": "vdW-DF2", "by_quantity": ["Debye temperature, longitudinal speed of sound, transverse speed of sound: vdW-DF2, from the elastic constants"], "in_general": "The elastic constants, from strained cells in the ground state's own method, give the speeds and the Debye temperature. Cahill's model gives the conductivity of a glass, and Slack's formula a rough one for the crystal, with no scattering calculated and the anharmonicity guessed from Poisson's ratio. In our test on 51 measured crystals, with r²SCAN's elastic constants, Slack's was typically off by a factor of 2.6, either way. The ground state's own program gives the stresses. Our own scripts fit the elastic constants to them, and apply the published formulas."}, "structure": {"origin_choice": 2, "cell": {"a": 7.517}, "sites": [["Hf", "8a", 0.125, 0.125, 0.125], ["Zn", "16d", 0.5, 0.5, 0.5]], "relaxed_in": "vdW-DF2", "starting_structure": "a measured one from the Crystallography Open Database"}, "values": {"longitudinal_sound_speed_of_a_polycrystal_in_km/s": 3.92, "shear_sound_speed_of_a_polycrystal_in_km/s": 2.11, "Debye_mean_of_the_sound_speeds_in_km/s": 2.36, "highest_sound_speed_in_any_direction_in_km/s": 3.95, "lowest_sound_speed_in_any_direction_in_km/s": 2.06, "acoustic_impedance_of_a_polycrystal_in_MRayl": 38.0, "Debye_temperature_from_the_elastic_constants_in_K": 270, "least_lattice_thermal_conductivity_at_300_K_by_Cahill's_model_in_W/(m_K)": 0.63, "lattice_thermal_conductivity_at_300_K_by_Slack's_formula_in_W/(m_K)": null}, "notes_on_the_results": {"notes": ["Sound, from the elastic constants by VASP's vdW-DF2: in a polycrystal 3.92 km/s lengthwise and 2.11 in shear, from a bulk modulus of 91.3 GPa, a shear modulus of 43.2 GPa and a density of 9.67 g/cm³. Its acoustic impedance is 38.0 MRayl.", "The three waves' speeds in km/s are 3.89, 2.15 and 2.15 along a. Over all directions they range from 2.06 to 3.95.", "Debye temperature: 270 K, from a mean speed of 2.36 km/s, which is over the single crystal's directions and weights the slowest waves most.", "Cahill's model gives 0.63 W/(m K) at 300 K for the conductivity that its lattice would have as a glass, which is roughly the least that it could have.", "In vdW-DF2 it is a metal, whose electrons carry and scatter heat, so Slack's estimate is left out."]}, "run_times": {"this_calculation": ["The learned potential PET-OMat, finite-difference Hessian to precondition DFT's relaxation, 3 runs (6 atoms): 1 to 12 s each on 4 vCPUs (AMD EPYC), summing to 25 s.", "VASP, vdW-DF2 relaxation in a fixed cell for the elastic constants, 3 runs (6 atoms, 13×13×13 k-mesh, spin-polarised): from 2.1 min (1 step) to 4.8 min (2 steps) on 16 vCPUs, summing to 12 min.", "Together these used 3.1 vCPU-hours."]}}